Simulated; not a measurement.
{"formula": "CaYBiSe4", "space_group": "P2/m", "property": "lattice thermal conductivity", "of": {"temperature_K": 300}, "method": {"name": "the phonons' Boltzmann equation with three-phonon, four-phonon and isotope scattering, and wave-like tunnelling between branches, on forces from r²SCAN+rVV10", "program": "The DFT code, phono3py 4.13 and FourPhonon 1.3, with our own scripts for the force constants", "known_error": "In our test of r²SCAN near 300 K on 44 crystals that are bonded in three dimensions, it lay typically 13% above single crystals' measured values and 50% above polycrystals', and one in ten was off by a factor of 2."}, "notes": ["The crystal is taken as perfectly ordered, and any mixing of its elements on one kind of site, as in a solid solution, would usually lower the conductivity, and greatly if their masses differ widely.", "The conductivity is a mean over directions, for the perfect lattice as it is at 0 K, whether or not that survives to this temperature.", "The force constants were fitted to the forces in 206 randomly displaced supercells, with Born charges found by perturbation theory with r²SCAN.", "The strongest bonds set the cubic forces' share, which says little of a loosely held atom.", "The carriers' medians are weighted by the heat that each mode carries, and that of the free path needn't be the product of the other two. These medians follow whichever modes still carry the heat, so more scattering can raise them.", "The carriers' speed along a direction is only its part that way, and the figures that name no direction are of the mean.", "Branches are counted from the lowest at each wavevector.", "The phonons' mesh has 1,683 wavevectors, and a listed mode's share of the heat is that of all its equivalent wavevectors together. The modes nearest Γ also stand for the longer waves that the mesh misses, so their shares, and those of the lowest frequencies, depend on the mesh.", "Tunnelling between branches is in the conductivity, and is left out of the shares of the heat and of the medians.", "An element's sites are numbered in the order in which the structure lists them.", "Wavevectors q are in the reciprocal axes of the conventional cell.", "The vibrations are calculated without spin–orbit coupling, which can shift them with such heavy atoms."], "caution": "The crystal's structure or ground state is in some doubt; see the notes after the results.", "structure": {"cell": {"a": 7.087, "b": 4.145, "c": 7.121, "beta": 108.45}, "sites": [["Ca", "1a", 0, 0, 0], ["Y", "1g", 0.5, 0, 0.5], ["Bi", "1f", 0, 0.5, 0.5], ["Se", "2m", 0.2541, 0, 0.7457], ["Se", "2n", 0.262, 0.5, 0.2529]], "relaxed_in": "r²SCAN+rVV10", "starting_structure": "a calculated one, made by putting other elements into a structure from the Materials Project or the Crystallography Open Database and relaxing it with the learned potential PET-OMat"}, "values": {"conductivity_W_per_m_K": 3.3, "conductivity_by_axis_W_per_m_K": {"a": 3.2, "b": 4.4, "c": 2.6}, "principal_conductivities_W_per_m_K": [2.2, 3.3, 4.4], "isotopically_pure_conductivity_W_per_m_K": 3.3, "conductivity_in_100_nm_grains_W_per_m_K": 2.3, "conductivity_by_axis_within_one_100_nm_grain_W_per_m_K": {"a": 2.2, "b": 3.2, "c": 1.7}, "frequency_below_which_heat_is_carried_in_100_nm_grains_cm-1": {"50%": 61, "90%": 155}, "percent_of_heat_by_the_lowest_three_branches_in_100_nm_grains": 52, "lattice_thermal_diffusivity_mm2_per_s": 2.3, "isochoric_heat_capacity_MJ_per_m3_K": 1.41, "heat_carriers": {"median_free_path_nm": 23, "median_speed_km_per_s": 1.8, "median_lifetime_ps": 15, "percent_of_heat_capacity_that_carries_half_the_heat": 2.4}, "heat_carriers_along_the_best_direction": {"median_speed_km_per_s": 1.4, "median_lifetime_ps": 13, "percent_of_heat_capacity_that_carries_half_the_heat": 2.0}, "heat_carriers_along_the_worst_direction": {"median_speed_km_per_s": 1.1, "median_lifetime_ps": 18, "percent_of_heat_capacity_that_carries_half_the_heat": 0.92}, "frequency_below_which_heat_is_carried_cm-1": {"50%": 44, "90%": 144}, "percent_of_heat_by_frequency_cm-1": {"0 to 20": 22, "20 to 40": 24, "40 to 60": 17, "60 to 80": 11, "80 to 100": 6, "100 to 120": 6, "120 to 140": 3, "140 to 160": 5, "160 to 180": 3, "over 180": 3}, "percent_of_heat_by_branch": {"1": 23, "2": 16, "3": 25, "4": 5, "5": 7, "6": 3, "7 to 21": 21}, "modes_that_carry_the_most_heat": [{"branch": 3, "at": "q = (1/11, 0, 0)", "equivalent_wavevectors": 2, "frequency_cm-1": 17, "speed_km_per_s": 3.9, "lifetime_ps": 140, "percent_of_heat": 2.7}, {"branch": 1, "at": "q = (0, 1/17, 1/9)", "equivalent_wavevectors": 4, "frequency_cm-1": 15, "speed_km_per_s": 2.0, "lifetime_ps": 200, "percent_of_heat": 2.2}, {"branch": 1, "at": "q = (1/11, 0, −1/9)", "equivalent_wavevectors": 2, "frequency_cm-1": 11, "speed_km_per_s": 1.9, "lifetime_ps": 300, "percent_of_heat": 1.7}, {"branch": 1, "at": "q = (0, 1/17, 0)", "equivalent_wavevectors": 2, "frequency_cm-1": 9, "speed_km_per_s": 1.9, "lifetime_ps": 310, "percent_of_heat": 1.7}, {"branch": 3, "at": "q = (0, 1/17, 0)", "equivalent_wavevectors": 2, "frequency_cm-1": 20, "speed_km_per_s": 3.9, "lifetime_ps": 74, "percent_of_heat": 1.6}, {"branch": 3, "at": "q = (0, 0, 1/9)", "equivalent_wavevectors": 2, "frequency_cm-1": 18, "speed_km_per_s": 3.2, "lifetime_ps": 100, "percent_of_heat": 1.6}, {"branch": 1, "at": "q = (1/11, 1/17, 0)", "equivalent_wavevectors": 4, "frequency_cm-1": 13, "speed_km_per_s": 2.0, "lifetime_ps": 120, "percent_of_heat": 1.2}, {"branch": 2, "at": "q = (1/11, 0, −1/9)", "equivalent_wavevectors": 2, "frequency_cm-1": 11, "speed_km_per_s": 1.9, "lifetime_ps": 200, "percent_of_heat": 1.1}], "heat_capacity_weighted_anharmonic_linewidth_percent_of_frequency": 1.7, "cubic_forces_at_classical_thermal_displacements_percent_of_harmonic": 19, "four_phonon_percent_of_heat_carrying_phonons_scattering": 8, "tunnelling_percent_of_conductivity": 5}, "ground_state": {"method": "r²SCAN+rVV10", "program": "dft", "energy_above_hull_meV_per_atom": 26, "magnetic_order": "none"}, "notes_on_the_results": {"notes": ["The direction of the lowest principal value lies 19° from the normal to a and b.", "The conductivity would be 9% higher without four-phonon scattering, and unchanged in the relaxation-time approximation.", "Our own correction for the longest sound waves, which phono3py's mesh samples poorly, gives 9% of the conductivity.", "The grains' walls are taken to scatter every phonon. The conductivity in grains includes 0.15 W/(m K) of tunnelling, which was calculated again with the walls' scattering added to the modes' widths. The values by axis within one grain include tunnelling.", "Tunnelling isn't calculated again for the mean values without four-phonon scattering and with one isotope of each element, but is held at 0.15 W/(m K).", "By the fitted force constants, the lowest optical mode at Γ is 55 cm⁻¹, with 38% of its kinetic energy on Se (26% on Se2 and 12% on Se1), 31% on Bi and 23% on Y; and the lowest mode of the waves that double the cell, at q = (1/2, 0, 1/2), is 30 cm⁻¹, with 53% of its kinetic energy on Se (40% on Se2 and 13% on Se1), 32% on Y and 15% on Ca. Under 40 cm⁻¹ the fit can be off by tens of cm⁻¹, and can hide a weak instability. A mode can be low because its atoms are heavy, so these shares needn't show which atom is held most loosely.", "A separate calculation of its harmonic spectrum, by frozen waves, found no imaginary mode at its own wavevectors.", "The remaining notes are on the crystal's structure and ground state.", "Spin–orbit coupling narrows the gap in r²SCAN+rVV10 little, if at all. In our tests on such compounds of Pb, Bi or Po, that gap was typically 20 to 30% narrower than HSE06's, which may itself be too wide."]}, "run_times": {"this_property": ["Drawing of randomly displaced supercells: 1 s on 4 vCPUs (AMD EPYC).", "r²SCAN+rVV10 single point, 100 runs: from 7 s (35 atoms, 6 k-points) to 39 s (35 atoms, 32 k-points) on 16 vCPUs, summing to 22 min.", "r²SCAN+rVV10 single point, 110 runs: from 14 s (21 atoms, 2×2×2 k-mesh) to 36 s (28 atoms, 2×2×2 k-mesh) on 4 vCPUs (AMD EPYC), summing to 42 min.", "r²SCAN DFPT permittivity and Born charges with their ground state (7 atoms, 80 k-points, further k-points of its own for the field's response): 40 s on 16 vCPUs (AMD EPYC).", "phono3py and FourPhonon, phonon Boltzmann transport with three-phonon scattering and randomly sampled four-phonon processes, after a fit of force constants to given forces (7 atoms, 1,683 three-phonon q-points): 5.5 min on 16 vCPUs (AMD EPYC).", "Together these used 10 vCPU-hours."]}}